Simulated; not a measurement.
{"formula": "Sc4Ni5Al", "space_group": "P4/mmm", "property": "optical response and colour of a metal", "method": {"name": "r²SCAN", "program": "dft", "known_error": "In our tests on 21 metals, its reflectance near 633 nm missed the measured one by 4 percentage points in the median, but by 19 to 28 in copper, TiN and AuAl₂, and in an earlier test by 38 in VN."}, "notes": ["The spectrum is that of independent particles, without local fields or spin–orbit coupling. The free electrons' damping isn't calculated, but taken as 0.1 eV. The transitions between bands are smeared by 0.1 eV, and their lifetimes, which would smooth peaks and dips, are left out.", "A reflectance is a flat surface's at normal incidence, and the colour is that of its mirror reflection in daylight. They and ε are means over polarisations. The film is free-standing and has that mean ε, and the sunlight is AM1.5G. The sphere is far smaller than the wavelength, and a value for a range is a mean over photon energy. The dip is the lowest clear local minimum from 390 to 750 nm, and its place is only rough.", "The lowest plasmon is taken as the first energy at which ε₁ rises through zero with an ε₂ under 2, or under 5 if that zero is sharp. The strongest peak of energy loss can lie far higher. Over 8 eV ε₁ often grazes zero, so the plasmon can be many eV wide, and another zero could have counted. Its energy hasn't been tested against measurement."], "structure": {"cell": {"a": 3.097, "c": 15.469}, "sites": [["Sc", "2g", 0, 0, 0.1036], ["Sc", "2g", 0, 0, 0.3095], ["Ni", "1c", 0.5, 0.5, 0], ["Ni", "2h", 0.5, 0.5, 0.2091], ["Ni", "2h", 0.5, 0.5, 0.4161], ["Al", "1b", 0, 0, 0.5]], "relaxed_in": "r²SCAN", "starting_structure": "a calculated one from the Alexandria database"}, "values": {"unscreened_plasma_energy_of_free_electrons_eV": 5.18, "least_unscreened_plasma_energy_over_polarisations_eV": 3.64, "polarisation_of_plasmon_and_onset": "across c", "lowest_plasmon_eV": 14.17, "interband_onset_eV": null, "reflectance_percent": {"450 nm": 38, "550 nm": 39, "633 nm": 43, "650 nm": 44}, "permittivity_at_633_nm": {"ε1": -0.72, "ε2": 9.2}, "dip_in_reflectance": {"wavelength_nm": 480, "reflectance_percent": 36}, "interband_ε2": {"0.5 eV": 55, "0.75 eV": 24, "1 eV": 14, "1.25 eV": 11, "1.5 eV": 9.1, "2 eV": 8.9, "3 eV": 12, "5 eV": 10}, "plasmonic_quality_−ε1/ε2_at_633_nm": 0.08, "colour_CIELAB": {"L*": 69, "a*": 3, "b*": 1, "C*": 4}, "sunlight_absorbed_by_an_opaque_piece_percent": 41, "daylight_through_a_10_nm_film_percent": 42, "width_of_hyperbolic_range_eV": 0.0, "absorption_of_a_small_sphere_in_water_um2_per_um3": {"400 to 700 nm": 20, "700 to 1350 nm": 8.9}, "mean_interband_ε2_from_800_to_2500_nm": 18}, "ground_state": {"method": "r²SCAN", "program": "dft", "energy_above_hull_meV_per_atom": 59, "magnetic_order": "none"}, "notes_on_the_results": {"notes": ["The free electrons' plasma energy is 5.18 eV (5.8 across c and 3.6 along c). The plasmon is given for light polarised across c, where the crystal conducts best. That polarisation's ε₁ first rises through zero at 1.97 eV, but with an ε₂ of 9.5 that is too damped to count as a plasmon. The lowest zero that is sharp, or has little loss, is the plasmon at 14.17 eV.", "Up to 8 eV, the mean ε₂ of the transitions between bands has a local peak of 13 at 3.8 eV. For light polarised across c, the ε₂ of the transitions between bands is already over 1 at 0.3 eV, the lowest energy that is looked at, so no onset is given. A clear window, in which it stays under 1 just above the plasmon, is looked for only where the plasmon lies under 5 eV.", "At 633 nm, depending on the polarisation, it reflects 42% across c and 45% along c, a contrast of 4 points by the unrounded values.", "Between 0.5 and 5 eV, a small sphere of it in water absorbs with its most prominent peak at 1.78 eV, where its cross-section for each volume is 21 μm² per μm³ and ε is −3.8 + 8.3i for the polarisation that absorbs most. By 5 eV that cross-section has risen further, to 52. The sphere's plasmon needs ε₁ near −3.5 and a small ε₂.", "From 3.87 eV to 4.21 eV, ε₁ is negative for one polarisation and positive for another, and that is the widest of several such stretches. But to count as hyperbolic it has to be larger in size than ε₂ in both, and no such range is 0.05 eV wide. Within that stretch it comes nearest at 4.06 eV, where ε is −1.2 + 13i across c and 1.2 + 13i along c."]}, "run_times": {"this_property": ["r²SCAN single point with independent-particle optics (10 atoms, 392 k-points, 163 bands, k·p interpolation between the k-points): 96 s on 4 vCPUs (AMD EPYC)."]}}